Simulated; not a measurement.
{"formula": "AlSb", "space_group": "F-43m", "property": "the elastic constants, and the bulk, shear and Young's moduli", "method": {"name": "small strains, starting from the crystal as relaxed in LAK", "program": "VASP 6.6.1", "run_in": "LAK", "as_run": ["VASP strained the relaxed crystal, in LAK."], "in_general": "The cell is strained slightly along each independent direction, its atoms are relaxed, and the elastic constants are read from the stresses, in the ground state's own method and magnetic order. The moduli are Hill's means for a dense polycrystal at 0 K. They say how a perfect crystal gives at first, and nothing of when it yields or breaks. Our DFT code, VASP or ABINIT gives the forces and stresses, and our own scripts fit the constants to them. Outside our DFT code they also relax the atoms, and they correct VASP's stress for its cutoff."}, "notes": ["VASP strained the relaxed crystal, in LAK."], "structure": {"cell": {"a": 6.272}, "sites": [["Al", "4a", 0, 0, 0], ["Sb", "4c", 0.25, 0.25, 0.25]], "relaxed_in": "LAK", "starting_structure": "a measured one from the Crystallography Open Database"}, "values": {"bulk_modulus_in_GPa": 52, "shear_modulus_in_GPa": 34, "Young's_modulus_in_GPa": 83}, "notes_on_the_results": {"notes": ["Elastic constants in GPa (atoms relaxed under strains of about 1%): C₁₁ = 84.3, C₁₂ = 36.1, C₄₄ = 42.2.", "A polycrystal, by Hill's mean: bulk modulus 52.2 GPa, shear modulus 33.7 GPa, Young's modulus 83.2 GPa, Poisson's ratio 0.23."]}, "run_times": {"this_calculation": ["The learned potential PET-OMat, finite-difference Hessian to precondition DFT's relaxation, 2 runs (2 atoms): 12 to 13 s each on 4 vCPUs (AMD EPYC).", "VASP, LAK relaxation in a fixed cell for the elastic constants, 2 runs (2 atoms, 7×7×7 k-mesh, 3 steps): 99 s to 1.7 min each on 4 vCPUs (AMD EPYC).", "Together these used 15 vCPU-minutes."]}}